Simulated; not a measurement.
{"formula": "Mg3Hf2TaN6", "space_group": "C2/m", "property": "optical response and colour of a metal", "method": {"name": "r²SCAN", "program": "dft", "known_error": "In our tests on 21 metals, its reflectance near 633 nm missed the measured one by 4 percentage points in the median, but by 19 to 28 in copper, TiN and AuAl₂, and in an earlier test by 38 in VN."}, "notes": ["The spectrum is that of independent particles, without local fields or spin–orbit coupling. The free electrons' damping isn't calculated, but taken as 0.1 eV. The transitions between bands are smeared by 0.1 eV, and their lifetimes, which would smooth peaks and dips, are left out.", "A reflectance is a flat surface's at normal incidence, and the colour is that of its mirror reflection in daylight. They and ε are means over polarisations. The film is free-standing and has that mean ε, and the sunlight is AM1.5G. The sphere is far smaller than the wavelength, and a value for a range is a mean over photon energy.", "The lowest plasmon is taken as the first energy at which ε₁ rises through zero with an ε₂ under 2, or under 5 if that zero is sharp. The strongest peak of energy loss can lie far higher."], "values": {"unscreened_plasma_energy_of_free_electrons_eV": 3.45, "least_unscreened_plasma_energy_over_polarisations_eV": 2.51, "polarisation_of_plasmon_and_onset": "in the direction in which the crystal conducts best", "lowest_plasmon_eV": 1.54, "interband_onset_eV": null, "width_of_clear_window_above_plasmon_eV": 1.48, "reflectance_percent": {"450 nm": 23, "550 nm": 16, "633 nm": 12, "650 nm": 11}, "permittivity_at_633_nm": {"ε1": 4.2, "ε2": 0.41}, "interband_ε2": {"0.5 eV": 2.5, "0.75 eV": 0.97, "1 eV": 2.5, "1.25 eV": 0.73, "1.5 eV": 0.36, "2 eV": 0.25, "3 eV": 0.8, "5 eV": 3.5}, "colour_CIELAB": {"L*": 47, "a*": -2, "b*": -13, "C*": 14}, "sunlight_absorbed_by_an_opaque_piece_percent": 67, "daylight_through_a_10_nm_film_percent": 91, "width_of_hyperbolic_range_eV": 0.22, "absorption_of_a_small_sphere_in_water_um2_per_um3": {"400 to 700 nm": 1.1, "700 to 1350 nm": 18}, "mean_interband_ε2_from_800_to_2500_nm": 1.3}, "structure": {"cell": {"a": 13.662, "b": 3.132, "c": 6.279, "beta": 103.21}, "sites": [["Mg", "2a", 0, 0, 0], ["Mg", "4i", 0.334, 0, 0.6681], ["Hf", "4i", 0.334, 0, 0.1673], ["Ta", "2c", 0, 0, 0.5], ["N", "4i", 0.1609, 0, 0.5829], ["N", "4i", 0.1681, 0, 0.0777], ["N", "4i", 0.4993, 0, 0.261]], "relaxed_in": "r²SCAN", "starting_structure": "a calculated one from the Alexandria database"}, "ground_state": {"method": "r²SCAN", "program": "dft", "energy_above_hull_meV_per_atom": 50, "magnetic_order": "none"}, "notes_on_the_results": {"notes": ["The free electrons' plasma energy is 3.45 eV (4.3 along b, 3.3 at 47° from a and 2.5 at 34° from c). The plasmon is given for light polarised in the direction in which the crystal conducts best. With the transitions between bands, the lowest plasmon lies at 1.54 eV, where that polarisation's ε₁ rises through zero and ε₂, with the free electrons' part, is 0.66.", "Up to 8 eV, the mean ε₂ of the transitions between bands has local peaks of 2.7 at 1.0 eV and 11 at 3.7 eV. For light polarised in the direction in which the crystal conducts best, the ε₂ of the transitions between bands is already over 1 at 0.3 eV, the lowest energy that is looked at, so no onset is given. But it falls under 1 higher up. Counting only energies below 5 eV, it stays there longest from 0.45 eV, and that stretch ends at 3.02 eV. It stays under 1 from the plasmon up to 3.02 eV, which is a clear window of 1.48 eV.", "At 633 nm, depending on the polarisation, the reflectance runs from 9 to 14%, a contrast of 5 points.", "Between 0.5 and 5 eV, a small sphere of it in water absorbs with its most prominent peak at 1.29 eV, where its cross-section for each volume is 64 μm² per μm³ and ε is −3.5 + 0.97i for the polarisation that absorbs most. The sphere's plasmon needs ε₁ near −3.5 and a small ε₂.", "From 1.25 eV to 1.47 eV the crystal is hyperbolic: ε₁ is negative for one polarisation and positive for another, and in both larger in size than ε₂. The loss matters least at 1.37 eV, where ε is −2.2 + 0.85i along b and 2.0 + 0.77i at 22° from c. Its lower end is set by the positive ε₁, and just beyond it ε is 1.0 + 1.1i at 23° from c. Its upper end is set by the negative ε₁, and just beyond it ε is −0.72 + 0.73i along b.", "The remaining notes are on the crystal's structure and ground state.", "The ground state's Fermi level lies about 1.1 eV above a gap of about 1.0 eV, with 1 electron between them for every 12 atoms."]}, "run_times": {"this_property": ["r²SCAN single point with independent-particle optics (12 atoms, 540 k-points, 270-point k-mesh for the optics, 123 bands, k·p interpolation between the k-points): 38 s on 16 vCPUs (AMD EPYC)."]}}